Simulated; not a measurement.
{"material": "amorphous SiO₂/largely crystalline HfO₂ with an oxide layer of 75% Zr and 25% Ti", "family": "dipole layers between amorphous silica and largely crystalline hafnia", "design": {"dopant": "Zr", "codopant": "Ti", "share": 25}, "added_cations_1e14_per_cm2": {"Ti": 1.81, "Zr": 5.44}, "method": "Learned potentials made this structure. NEP89 quenched the two films, and PET-MAD relaxed them, and then, with every mass set to 25 u, melted the middle of the stack at 5000 K, held it at 3200 K for 4.5 ps, cooled it to 1400 K in 9 ps and then to 100 K, and relaxed it. r²SCAN at 500 eV (PAW, Γ point, dipole correction) then relaxed it for up to 12 steps, towards 0.12 eV/Å. Atoms tagged 0 stayed where the potentials put them, and those tagged 2 moved as one body. The undoped stacks' and crystalline oxides' values were calculated beforehand in the DFT code, with the same PAW files. A threshold shift is the vacuum step of a blank, which is the same stack with a layer of HfO₂, less this stack's.", "check_against_measurements": "This method missed its check: for six elements, differences between mean shifts were 0.32 V off, where 0.25 was allowed and predicting no change gives 0.44. That supports a large change's direction, and not its size. The other quantities are unchecked. Measured with Ti alone, in other stacks: about +0.25 V for 1 nm of its oxide (Maeng et al., Applied Physics Letters 96, 082905, 2010). No measured shift was compared for Zr.", "limits": "There is no silicon channel, gate metal or fixed charge, and the layer was put at the interface by hand. The potentials have no explicit long-range electrostatics. PET-MAD's energies favour large dipoles more than r²SCAN's do, so it probably exaggerates differences between layers. The slab's free faces can set its gap. The melt's height is fixed by an assumed volume for each oxide, which the added thickness mostly repeats.", "note": "This is one small glass. Its step scatters from glass to glass by 0.6 to 1.2 V, depending on the layer, so only the mean of many is a prediction. A state's shares are as the DFT code divides it among the atoms, and another division would give other shares.", "zero_of_the_shifts": "The blank only adds HfO₂ to HfO₂, which should shift nothing, yet its vacuum step lies 0.26 ± 0.05 V from that of the stack with no layer, for an unknown cause. So the zero of these shifts is unsure by about that much, and those from the blank were mostly more negative than the measured ones. This layer's mean shift is negative from the blank and positive from the stack with no layer, so the calculation doesn't show which way it moves a threshold.", "threshold_shift_of_all_cells_V": {"mean": -0.047, "standard_error": 0.061, "cells": 127, "mean_from_the_stack_with_no_layer": 0.218}, "r2SCAN": {"vacuum_step_hafnia_less_silica_eV": -2.164, "slab_gap_eV": 3.667, "highest_filled_state_shares": {"Si": 0.02, "O": 0.95, "Hf": 0.01, "Ti": 0.01, "Zr": 0.02}, "lowest_empty_state_shares": {"Si": 0.02, "O": 0.19, "Hf": 0.0, "Ti": 0.78, "Zr": 0.01}, "threshold_shift_V": -0.141, "largest_force_left_eV_per_angstrom": 0.091, "dopants": {"Ti": {"effective_coordination_number": 4.41, "oxygen_bond_angstrom": 1.862, "share_of_its_oxygens_on_Si": 0.7, "share_of_its_oxygens_on_Hf": 0.2}, "Zr": {"effective_coordination_number": 5.04, "oxygen_bond_angstrom": 2.062, "share_of_its_oxygens_on_Si": 0.46, "share_of_its_oxygens_on_Hf": 0.42}}, "Si_O_Si_bridges": 38, "oxygens_on_one_Si": 20, "O_O_bonds": 0}, "structure_from_the_learned_potentials": {"cell_angstrom": [10.5, 10.5, 29.0], "elements": "Si O Si Si Si O O Si O O Si O O O O O Si O Si O O O O Si O Si Si O O O O Si O O O Si Si Si O O O Si Si Si Si O Si O O O O O O Si O O Si O O O O O O O O O Si O O Si O O Hf Hf O O O O Hf O Hf O O O O O O O Hf O O O O Hf Hf O O O Hf Hf O O Hf Hf O O O Hf O O O O O O O Hf Hf O Hf O O O O O O O O Hf O Hf O Hf Hf O O Hf O Hf O Hf O Hf Hf O O Ti O O Zr O O Zr O O O Zr O Zr O O Zr O O O Zr O O Ti", "tags": "000101000001100001110101011000110100001110110110101011000011010011101011212221211122111211212222122122212211221122212211112211121211211221221111111111111111111111111111", "positions_angstrom": [[4.517, 4.554, 6.12], [3.075, 4.313, 6.814], [4.161, 9.939, 6.138], [5.93, 8.841, 13.225], [8.043, 7.101, 6.203], [4.238, 0.513, 10.182], [4.951, 3.144, 5.464], [3.866, 0.668, 8.618], [1.1, 3.578, 8.48], [8.564, 9.489, 8.569], [5.426, 1.963, 6.481], [10.406, 8.576, 10.494], [0.62, 9.473, 12.917], [9.339, 2.092, 8.209], [1.422, 2.11, 6.373], [8.844, 5.83, 5.607], [1.598, 0.598, 6.954], [7.252, 9.71, 13.152], [4.046, 9.623, 11.024], [8.798, 0.064, 10.98], [9.036, 8.365, 6.265], [7.743, 8.106, 10.45], [6.899, 2.22, 7.046], [10.055, 4.179, 11.846], [2.257, 0.732, 8.432], [6.224, 7.582, 10.568], [8.925, 9.21, 10.141], [7.51, 6.721, 7.701], [4.508, 1.939, 7.835], [8.569, 0.456, 6.312], [6.194, 4.813, 12.532], [1.998, 5.77, 12.738], [5.689, 4.797, 7.227], [10.226, 0.948, 14.191], [2.621, 10.382, 5.918], [6.006, 6.187, 8.0], [9.541, 4.578, 6.322], [8.461, 1.982, 6.827], [4.986, 8.547, 10.239], [5.947, 6.262, 9.638], [1.578, 7.175, 12.093], [9.264, 9.726, 7.102], [0.162, 2.535, 14.348], [8.499, 6.061, 15.433], [1.624, 3.633, 6.928], [2.468, 9.301, 10.986], [5.542, 0.755, 16.755], [5.227, 0.574, 5.666], [6.187, 7.414, 12.256], [0.638, 4.596, 6.063], [4.593, 3.222, 13.63], [5.017, 7.252, 7.279], [1.06, 4.694, 11.974], [4.734, 4.806, 13.24], [9.304, 4.631, 7.956], [4.519, 5.859, 5.129], [5.155, 7.275, 5.652], [0.322, 10.137, 7.146], [5.294, 1.458, 15.324], [7.201, 2.214, 12.613], [6.736, 7.377, 5.268], [9.777, 3.115, 13.065], [4.384, 8.617, 5.231], [4.37, 9.854, 7.777], [8.279, 7.121, 14.174], [9.807, 3.452, 10.425], [1.105, 8.648, 11.63], [8.979, 3.137, 5.806], [1.918, 5.711, 14.344], [10.008, 3.449, 8.841], [1.675, 2.885, 14.032], [6.999, 0.007, 19.864], [3.625, 2.898, 22.35], [0.102, 9.18, 18.48], [8.868, 1.487, 21.865], [3.627, 1.526, 23.825], [1.878, 4.016, 22.048], [1.889, 10.128, 18.238], [0.126, 2.901, 22.346], [9.012, 2.341, 18.155], [5.361, 1.191, 19.862], [1.736, 5.038, 17.926], [5.374, 1.487, 21.864], [3.623, 6.785, 23.796], [3.511, 7.152, 16.764], [1.78, 2.479, 18.403], [7.125, 2.602, 20.094], [1.88, 9.272, 22.036], [5.334, 6.392, 19.677], [7.299, 6.337, 16.494], [7.126, 4.346, 23.869], [0.134, 7.88, 20.202], [3.622, 4.343, 23.871], [0.129, 8.156, 22.317], [5.374, 5.494, 23.434], [8.874, 4.013, 22.054], [4.982, 5.53, 14.677], [3.631, 9.582, 23.855], [8.878, 0.231, 23.442], [7.288, 9.021, 18.5], [5.373, 4.014, 22.058], [0.128, 4.346, 23.863], [7.128, 8.152, 22.321], [3.45, 3.811, 18.352], [0.125, 6.786, 23.788], [5.371, 6.741, 21.842], [3.818, 10.462, 19.753], [8.85, 6.401, 19.727], [5.383, 9.27, 22.039], [1.878, 6.745, 21.838], [5.568, 7.844, 18.133], [3.43, 3.367, 16.433], [7.123, 1.528, 23.826], [0.13, 9.583, 23.855], [0.128, 1.527, 23.816], [8.885, 1.209, 19.83], [3.63, 8.153, 22.318], [7.123, 6.786, 23.797], [0.091, 3.765, 18.518], [3.547, 7.83, 19.988], [0.182, 0.11, 20.012], [8.892, 4.886, 18.264], [8.87, 6.742, 21.839], [7.132, 9.583, 23.86], [7.062, 5.378, 19.888], [0.144, 5.286, 19.956], [10.222, 2.803, 15.898], [1.877, 5.494, 23.427], [10.45, 2.672, 20.237], [7.123, 2.9, 22.352], [3.72, 2.583, 20.125], [3.43, 8.81, 18.141], [8.875, 5.494, 23.429], [1.492, 7.64, 18.062], [7.138, 7.861, 20.206], [5.381, 0.232, 23.443], [1.881, 1.489, 21.863], [1.792, 6.439, 19.71], [8.878, 9.271, 22.037], [1.881, 0.232, 23.44], [7.177, 3.221, 16.417], [2.018, 1.038, 19.746], [1.504, 6.493, 16.103], [4.437, 10.132, 17.063], [8.993, 5.408, 11.903], [0.965, 9.889, 14.745], [3.551, 5.421, 12.35], [2.411, 0.389, 14.996], [7.134, 3.835, 18.264], [5.552, 8.332, 14.697], [6.968, 10.5, 16.935], [5.373, 6.896, 16.026], [5.293, 4.871, 18.122], [7.871, 1.317, 14.822], [1.404, 8.248, 15.317], [9.011, 1.098, 16.412], [4.666, 9.63, 12.53], [8.441, 0.767, 12.826], [7.974, 4.764, 14.46], [10.013, 6.039, 15.971], [3.313, 2.196, 14.922], [8.92, 10.338, 18.315], [3.519, 5.321, 19.839], [8.906, 7.823, 18.263], [6.691, 2.925, 14.419], [10.34, 10.053, 16.369], [5.396, 1.924, 17.971], [7.636, 5.925, 12.932]]}, "structure_after_r2SCAN": {"cell_angstrom": [10.5, 10.5, 29.0], "elements": "Si O Si Si Si O O Si O O Si O O O O O Si O Si O O O O Si O Si Si O O O O Si O O O Si Si Si O O O Si Si Si Si O Si O O O O O O Si O O Si O O O O O O O O O Si O O Si O O Hf Hf O O O O Hf O Hf O O O O O O O Hf O O O O Hf Hf O O O Hf Hf O O Hf Hf O O O Hf O O O O O O O Hf Hf O Hf O O O O O O O O Hf O Hf O Hf Hf O O Hf O Hf O Hf O Hf Hf O O Ti O O Zr O O Zr O O O Zr O Zr O O Zr O O O Zr O O Ti", "tags": "000101000001100001110101011000110100001110110110101011000011010011101011212221211122111211212222122122212211221122212211112211121211211221221111111111111111111111111111", "positions_angstrom": [[4.517, 4.554, 6.12], [3.075, 4.313, 6.814], [4.161, 9.939, 6.138], [5.566, 8.711, 13.234], [8.043, 7.101, 6.203], [4.146, 0.464, 10.201], [4.951, 3.144, 5.464], [3.866, 0.668, 8.618], [1.1, 3.578, 8.48], [8.564, 9.489, 8.569], [5.426, 1.963, 6.481], [10.138, 8.586, 10.538], [0.4, 9.556, 12.895], [9.339, 2.092, 8.209], [1.422, 2.11, 6.373], [8.844, 5.83, 5.607], [1.598, 0.598, 6.954], [6.865, 9.623, 13.197], [3.789, 9.575, 10.99], [8.496, 0.091, 11.0], [9.036, 8.365, 6.265], [7.444, 8.221, 10.424], [6.899, 2.22, 7.046], [9.642, 4.133, 11.825], [2.257, 0.732, 8.432], [5.98, 7.583, 10.535], [8.695, 9.248, 10.154], [7.51, 6.721, 7.701], [4.508, 1.939, 7.835], [8.569, 0.456, 6.312], [5.711, 4.72, 12.531], [1.58, 5.8, 12.745], [5.689, 4.797, 7.227], [9.672, 0.891, 14.174], [2.621, 10.382, 5.918], [6.006, 6.187, 8.0], [9.541, 4.578, 6.322], [8.461, 1.982, 6.827], [4.673, 8.449, 10.21], [5.861, 6.238, 9.627], [1.251, 7.222, 12.118], [9.264, 9.726, 7.102], [-0.415, 2.482, 14.343], [7.975, 5.972, 15.399], [1.624, 3.633, 6.928], [2.202, 9.319, 10.927], [4.956, 0.697, 16.683], [5.227, 0.574, 5.666], [5.89, 7.346, 12.209], [0.638, 4.596, 6.063], [4.013, 3.131, 13.504], [5.017, 7.252, 7.279], [0.593, 4.741, 12.051], [4.227, 4.715, 13.18], [9.304, 4.631, 7.956], [4.519, 5.859, 5.129], [5.155, 7.275, 5.652], [0.322, 10.137, 7.146], [4.711, 1.392, 15.251], [6.626, 2.142, 12.539], [6.736, 7.377, 5.268], [9.261, 3.057, 13.009], [4.384, 8.617, 5.231], [4.37, 9.854, 7.777], [7.856, 7.013, 14.118], [9.664, 3.406, 10.395], [0.852, 8.698, 11.621], [8.979, 3.137, 5.806], [1.506, 5.705, 14.346], [10.008, 3.449, 8.841], [1.091, 2.861, 14.042], [6.333, -0.068, 19.771], [2.961, 2.825, 22.274], [-0.525, 9.115, 18.419], [8.204, 1.414, 21.789], [2.963, 1.453, 23.749], [1.213, 3.943, 21.972], [1.267, 10.061, 18.169], [-0.538, 2.829, 22.27], [8.327, 2.267, 18.07], [4.716, 1.122, 19.79], [1.112, 4.968, 17.855], [4.709, 1.415, 21.788], [2.958, 6.713, 23.72], [2.925, 7.08, 16.724], [1.132, 2.419, 18.333], [6.464, 2.531, 20.045], [1.216, 9.2, 21.96], [4.68, 6.33, 19.606], [6.75, 6.272, 16.425], [6.461, 4.274, 23.793], [-0.507, 7.809, 20.134], [2.958, 4.271, 23.795], [-0.536, 8.083, 22.241], [4.709, 5.421, 23.358], [8.21, 3.94, 21.978], [4.475, 5.339, 14.661], [2.967, 9.509, 23.779], [8.214, 0.159, 23.366], [6.653, 8.942, 18.42], [4.709, 3.941, 21.982], [-0.537, 4.274, 23.787], [6.464, 8.08, 22.245], [2.794, 3.755, 18.282], [-0.54, 6.713, 23.712], [4.707, 6.668, 21.766], [3.177, 10.391, 19.691], [8.195, 6.321, 19.653], [4.718, 9.198, 21.963], [1.213, 6.673, 21.762], [4.951, 7.77, 18.065], [2.86, 3.316, 16.369], [6.458, 1.455, 23.75], [-0.535, 9.511, 23.779], [-0.537, 1.454, 23.74], [8.225, 1.15, 19.757], [2.965, 8.081, 22.242], [6.458, 6.714, 23.721], [-0.572, 3.701, 18.414], [2.907, 7.765, 19.92], [-0.454, 0.056, 19.936], [8.226, 4.804, 18.216], [8.205, 6.67, 21.763], [6.468, 9.51, 23.784], [6.391, 5.31, 19.81], [-0.498, 5.22, 19.862], [9.617, 2.745, 15.886], [1.213, 5.421, 23.351], [9.775, 2.615, 20.146], [6.458, 2.827, 22.276], [3.074, 2.513, 20.044], [2.815, 8.751, 18.072], [8.211, 5.421, 23.353], [0.871, 7.573, 18.006], [6.495, 7.795, 20.13], [4.716, 0.159, 23.367], [1.217, 1.417, 21.787], [1.145, 6.369, 19.648], [8.213, 9.198, 21.961], [1.216, 0.159, 23.364], [6.462, 3.265, 16.336], [1.378, 0.97, 19.668], [0.951, 6.434, 16.081], [3.866, 10.072, 17.03], [8.506, 5.295, 11.795], [0.45, 9.855, 14.742], [3.105, 5.419, 12.297], [1.86, 0.365, 15.083], [6.458, 3.772, 18.189], [5.116, 8.131, 14.662], [6.388, 10.45, 16.837], [4.799, 6.72, 16.015], [4.627, 4.873, 18.01], [7.318, 1.348, 14.778], [0.823, 8.201, 15.32], [8.408, 0.995, 16.369], [4.322, 9.507, 12.526], [7.919, 0.76, 12.791], [7.491, 4.673, 14.418], [9.476, 5.916, 15.975], [2.746, 2.157, 14.852], [8.286, 10.255, 18.276], [2.872, 5.248, 19.783], [8.271, 7.749, 18.202], [6.103, 2.893, 14.341], [9.728, 9.971, 16.333], [4.818, 1.862, 17.902], [7.189, 5.814, 12.884]]}, "run_times": ["melt and quench of 2 cells with the learned potential PET-MAD, 64 runs (168 atoms): 2,771 to 4,837 s each on 4 vCPUs (AMD EPYC, Intel Xeon).", "r²SCAN relaxation, 128 runs (168 atoms): 106 to 725 s each on 16 vCPUs (AMD EPYC, Intel Xeon).", "HSE06 single point, 4 runs (168 atoms): 511 to 561 s each on 16 vCPUs (AMD EPYC)."]}